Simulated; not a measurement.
{"material": "Ir(111) on Pd₂Si(10−11) (Fe₂P structure)", "family": "metal films on silicides and a germanide", "design": {"metal": "Ir(111)", "substrate": "Pd2Si(10-11)"}, "interface": "Ir(111) on Pd₂Si(10−11) (Fe₂P structure)", "metal_structure": "fcc", "model": "A clean film on a clean face, at 0 K. It is strained to a common cell with at least six of its atoms to a layer, and never to a smaller one or a multiple of that, even where the two lattices match, so it usually meets the face at many different sites. The work of adhesion is the work to part them, or twice the metal's surface energy if that is less. The contact angle follows from it by the Young–Dupré equation.", "method": "r²SCAN+rVV10 with PAW at 450 eV, in the DFT code. The learned potential PET-MAD searched for the face's reconstruction and the film's placing, and DFT relaxed the lowest that it found, with the ceramic's lower half held and the film's outer layers rigid. There is no dipole correction. Each material's crystal and surface energy, and an insulator's band edges, were calculated once beforehand, and aren't among this design's timed runs.", "check_against_measurements": {"summary": "No measurement of wetting was found for these crystals, so the values are unchecked. On insulating oxides and halides, the same method's changes were 0.73 J/m² off, against 0.84 for predicting none.", "properties": {}}, "work_of_adhesion_J_per_m2": 3.4, "work_to_part_J_per_m2": 3.4, "work_to_part_before_sides_relax_J_per_m2": 4.31, "work_to_part_by_PET_MAD_J_per_m2": 2.76, "given_back_as_sides_relax_J_per_m2": {"film": 0.19, "ceramic": 0.72}, "contact_angle_degrees": 80, "metal_surface_energy_J_per_m2": 2.91, "ceramic_surface_energy_mean_of_both_faces_J_per_m2": 1.93, "first_layer_above_highest_ceramic_atom_angstrom": 1.73, "first_layer_to_nearest_ceramic_atom": {"Ir–Pd": {"least_angstrom": 2.56, "mean_angstrom": 2.82, "film_atoms": 13, "film_atoms_near_the_least": 9, "near_means_within_angstrom": 0.35}, "Ir–Si": {"least_angstrom": 2.31, "mean_angstrom": 2.77, "film_atoms": 13, "film_atoms_near_the_least": 8, "near_means_within_angstrom": 0.35}}, "in_the_top_angstrom_of_a_cell_of_the_bare_face": "2 Pd and 2 Si", "area_angstrom2": 85.1, "film_principal_strains": [0.058, -0.0279], "angle_as_laid_between_film_shortest_in_plane_bond_and_face_shortest_repeat_degrees": 10.5, "k_mesh": [4, 2, 1], "crystals": ["Pd₂Si is indexed in P-62m, with a = 6.460 Å, c = 3.479 Å, as DFT relaxed it. It started from the Crystallography Open Database's entry 9017376, which PET-MAD relaxed first."], "structure_relaxed_by_PET_MAD": {"cell_angstrom": [[-4.493, 5.801, 0.0], [-10.181, -5.801, 0.0], [0.0, 0.0, 27.612]], "elements": ["Pd", "Pd", "Pd", "Pd", "Pd", "Pd", "Si", "Si", "Pd", "Pd", "Si", "Si", "Si", "Si", "Pd", "Pd", "Pd", "Pd", "Pd", "Pd", "Pd", "Pd", "Pd", "Pd", "Si", "Si", "Pd", "Pd", "Si", "Si", "Si", "Si", "Pd", "Pd", "Pd", "Pd", "Pd", "Pd", "Pd", "Pd", "Pd", "Pd", "Si", "Si", "Pd", "Pd", "Si", "Si", "Si", "Si", "Pd", "Pd", "Pd", "Pd", "Ir", "Ir", "Ir", "Ir", "Ir", "Ir", "Ir", "Ir", "Ir", "Ir", "Ir", "Ir", "Ir", "Ir", "Ir", "Ir", "Ir", "Ir", "Ir", "Ir", "Ir", "Ir", "Ir", "Ir", "Ir", "Ir", "Ir", "Ir", "Ir", "Ir", "Ir", "Ir", "Ir", "Ir", "Ir", "Ir", "Ir", "Ir", "Ir", "Ir", "Ir", "Ir", "Ir", "Ir", "Ir", "Ir", "Ir", "Ir", "Ir", "Ir", "Ir", "Ir"], "positions_angstrom": [[-10.584, -0.358, 5.5], [-3.247, -0.358, 5.5], [-5.583, 1.277, 5.825], [-8.427, -4.524, 5.825], [-11.185, -4.386, 6.166], [-8.341, 1.415, 6.166], [-9.874, -2.426, 6.376], [-7.03, 3.374, 6.376], [-12.352, -1.913, 6.878], [-5.015, -1.913, 6.878], [-3.288, 1.673, 6.707], [-10.625, 1.673, 6.707], [-14.265, -0.186, 7.255], [-6.928, -0.186, 7.255], [-4.877, 3.381, 7.457], [-7.721, -2.42, 7.457], [-9.458, -0.333, 8.05], [-2.121, -0.333, 8.05], [-4.834, 0.491, 8.306], [-12.172, 0.491, 8.306], [-10.018, -3.676, 8.591], [-7.174, 2.124, 8.591], [-2.618, 2.236, 9.062], [-9.955, 2.236, 9.062], [-11.46, -1.576, 9.264], [-4.123, -1.576, 9.264], [-3.963, 4.712, 9.673], [-6.72, -1.16, 9.802], [-5.0, 2.468, 9.832], [-7.791, -3.33, 9.855], [-1.329, 0.528, 10.272], [-8.706, 0.535, 10.304], [-9.451, -1.713, 10.655], [-6.686, 4.089, 10.693], [-3.85, 0.573, 10.987], [-11.07, 0.631, 10.986], [-6.663, 1.295, 11.093], [-9.34, -4.558, 11.178], [-11.732, -3.263, 11.722], [-9.15, 2.692, 11.622], [-4.264, 3.23, 12.137], [-7.34, -2.934, 12.786], [-12.619, -1.047, 11.604], [-6.028, -0.97, 12.145], [-8.212, -0.098, 12.944], [-1.201, -0.037, 12.812], [-9.787, -3.346, 13.342], [-6.319, 3.402, 13.519], [-3.106, 1.323, 13.324], [-9.722, 2.06, 13.792], [-10.703, -1.109, 13.164], [-3.786, -1.124, 13.225], [-5.535, 1.027, 13.406], [-8.746, -5.743, 13.498], [-23.568, -2.112, 15.23], [-26.192, -1.565, 15.602], [-19.29, -0.184, 15.629], [-21.871, 0.205, 15.531], [-24.475, 0.406, 15.41], [-22.487, -4.612, 15.619], [-14.992, 1.386, 15.356], [-17.588, 1.989, 15.552], [-20.217, 2.476, 15.604], [-18.355, -2.933, 15.419], [-20.985, -2.343, 15.507], [-14.08, -1.24, 15.589], [-16.692, -0.726, 15.455], [-22.371, -3.016, 17.731], [-24.962, -2.65, 17.684], [-18.097, -1.282, 17.738], [-20.699, -0.835, 17.742], [-23.29, -0.374, 17.75], [-25.888, 0.046, 17.733], [-13.826, 0.521, 17.728], [-16.429, 0.942, 17.739], [-19.029, 1.387, 17.772], [-21.663, 1.86, 17.723], [-19.766, -3.532, 17.705], [-17.387, 3.617, 17.756], [-15.506, -1.706, 17.762], [-21.192, -4.138, 19.898], [-23.796, -3.692, 19.898], [-16.931, -2.353, 19.898], [-19.534, -1.907, 19.898], [-22.137, -1.461, 19.898], [-24.74, -1.015, 19.898], [-12.669, -0.569, 19.898], [-15.272, -0.122, 19.898], [-17.876, 0.324, 19.898], [-20.479, 0.77, 19.898], [-23.082, 1.216, 19.898], [-16.218, 2.555, 19.898], [-18.821, 3.001, 19.898], [-23.558, -2.056, 22.112], [-26.161, -1.61, 22.112], [-19.296, -0.271, 22.112], [-21.9, 0.175, 22.112], [-24.503, 0.621, 22.112], [-22.613, -4.733, 22.112], [-15.035, 1.514, 22.112], [-17.638, 1.96, 22.112], [-20.241, 2.406, 22.112], [-18.351, -2.948, 22.112], [-20.954, -2.502, 22.112], [-14.09, -1.164, 22.112], [-16.693, -0.717, 22.112]]}, "structure_relaxed_by_DFT": {"cell_angstrom": [[-4.493, 5.801, 0.0], [-10.181, -5.801, 0.0], [0.0, 0.0, 27.612]], "elements": ["Pd", "Pd", "Pd", "Pd", "Pd", "Pd", "Si", "Si", "Pd", "Pd", "Si", "Si", "Si", "Si", "Pd", "Pd", "Pd", "Pd", "Pd", "Pd", "Pd", "Pd", "Pd", "Pd", "Si", "Si", "Pd", "Pd", "Si", "Si", "Si", "Si", "Pd", "Pd", "Pd", "Pd", "Pd", "Pd", "Pd", "Pd", "Pd", "Pd", "Si", "Si", "Pd", "Pd", "Si", "Si", "Si", "Si", "Pd", "Pd", "Pd", "Pd", "Ir", "Ir", "Ir", "Ir", "Ir", "Ir", "Ir", "Ir", "Ir", "Ir", "Ir", "Ir", "Ir", "Ir", "Ir", "Ir", "Ir", "Ir", "Ir", "Ir", "Ir", "Ir", "Ir", "Ir", "Ir", "Ir", "Ir", "Ir", "Ir", "Ir", "Ir", "Ir", "Ir", "Ir", "Ir", "Ir", "Ir", "Ir", "Ir", "Ir", "Ir", "Ir", "Ir", "Ir", "Ir", "Ir", "Ir", "Ir", "Ir", "Ir", "Ir", "Ir"], "positions_angstrom": [[-10.584, -0.358, 5.5], [-3.247, -0.358, 5.5], [-5.583, 1.277, 5.825], [-8.427, -4.524, 5.825], [-11.185, -4.386, 6.166], [-8.341, 1.415, 6.166], [-9.874, -2.426, 6.376], [-7.03, 3.374, 6.376], [-12.352, -1.913, 6.878], [-5.015, -1.913, 6.878], [-3.288, 1.673, 6.707], [-10.625, 1.673, 6.707], [-14.265, -0.186, 7.255], [-6.928, -0.186, 7.255], [-4.877, 3.381, 7.457], [-7.721, -2.42, 7.457], [-9.458, -0.333, 8.05], [-2.121, -0.333, 8.05], [-4.834, 0.491, 8.306], [-12.172, 0.491, 8.306], [-10.018, -3.676, 8.591], [-7.174, 2.124, 8.591], [-2.618, 2.236, 9.062], [-9.955, 2.236, 9.062], [-11.46, -1.576, 9.264], [-4.123, -1.576, 9.264], [-3.977, 4.734, 9.664], [-6.746, -1.15, 9.778], [-5.006, 2.475, 9.804], [-7.788, -3.325, 9.839], [-1.315, 0.544, 10.252], [-8.692, 0.542, 10.284], [-9.437, -1.696, 10.622], [-6.668, 4.102, 10.666], [-3.866, 0.551, 10.963], [-11.053, 0.633, 10.978], [-6.641, 1.293, 11.08], [-9.306, -4.544, 11.169], [-11.682, -3.251, 11.691], [-9.084, 2.714, 11.574], [-4.243, 3.22, 12.092], [-7.302, -2.924, 12.708], [-12.593, -1.057, 11.563], [-5.974, -0.947, 12.105], [-8.162, -0.14, 12.901], [-1.166, -0.029, 12.755], [-9.737, -3.334, 13.313], [-6.264, 3.425, 13.472], [-3.067, 1.321, 13.269], [-9.69, 2.077, 13.715], [-10.677, -1.1, 13.133], [-3.737, -1.129, 13.184], [-5.493, 1.03, 13.373], [-8.726, -5.757, 13.446], [-23.553, -2.073, 15.222], [-26.191, -1.562, 15.527], [-19.279, -0.21, 15.566], [-21.85, 0.206, 15.471], [-24.468, 0.458, 15.374], [-22.493, -4.616, 15.55], [-14.982, 1.407, 15.324], [-17.58, 2.007, 15.471], [-20.209, 2.478, 15.549], [-18.337, -2.906, 15.371], [-20.98, -2.372, 15.436], [-14.072, -1.23, 15.533], [-16.67, -0.708, 15.408], [-22.367, -3.035, 17.646], [-24.963, -2.656, 17.616], [-18.102, -1.303, 17.654], [-20.696, -0.837, 17.663], [-23.29, -0.383, 17.661], [-25.895, 0.029, 17.646], [-13.816, 0.511, 17.658], [-16.428, 0.942, 17.648], [-19.029, 1.371, 17.69], [-21.661, 1.842, 17.644], [-19.77, -3.536, 17.634], [-17.394, 3.613, 17.672], [-15.506, -1.704, 17.685], [-21.196, -4.163, 19.815], [-23.8, -3.716, 19.815], [-16.935, -2.378, 19.815], [-19.538, -1.932, 19.815], [-22.141, -1.486, 19.815], [-24.745, -1.039, 19.815], [-12.673, -0.593, 19.815], [-15.277, -0.147, 19.815], [-17.88, 0.299, 19.815], [-20.483, 0.745, 19.815], [-23.086, 1.192, 19.815], [-16.222, 2.53, 19.815], [-18.825, 2.976, 19.815], [-23.562, -2.08, 22.029], [-26.165, -1.634, 22.029], [-19.3, -0.296, 22.029], [-21.904, 0.15, 22.029], [-24.507, 0.597, 22.029], [-22.617, -4.758, 22.029], [-15.039, 1.489, 22.029], [-17.642, 1.935, 22.029], [-20.246, 2.382, 22.029], [-18.355, -2.973, 22.029], [-20.959, -2.527, 22.029], [-14.094, -1.188, 22.029], [-16.697, -0.742, 22.029]]}, "run_times": ["search of a film's placings with PET-MAD (106 atoms): 82 s on 16 vCPUs (Intel Xeon).", "r²SCAN+rVV10 relaxation of a slab, 5 runs (52 to 106 atoms): 24 to 784 s each on 16 vCPUs (AMD EPYC)."]}